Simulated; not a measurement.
{"formula": "C8H10N6O5", "space_group": "P2_1", "property": "spin–orbit splittings at the band edges", "method": {"name": "r²SCAN with spin–orbit coupling", "program": "dft", "known_error": "In our tests on 11 semiconductors with no atom heavier than tellurium, r²SCAN's split-off energies were typically 5% under the measured ones (in Carrier and Wei, arXiv:cond-mat/0403409), while its gaps are usually too narrow, and its spin splittings have had only one test against measurement (Sakano et al., arXiv:1205.3005)."}, "notes": ["The bands, and so the gap, were made self-consistent with spin–orbit coupling, with no atom moved.", "Coordinates of k are in the reciprocal axes of the conventional cell.", "The remaining notes are on the crystal's structure and ground state.", "In a crystal of molecules, the gap in r²SCAN+rVV10 was typically 35 to 45% narrower than by G₀W₀ in our tests."], "structure": {"cell": {"a": 6.612, "b": 12.936, "c": 7.07, "beta": 113.77}, "sites": [["C", "2a", 0.007, 0, 0.4493], ["C", "2a", 0.0363, 0.0832, 0.5773], ["C", "2a", 0.1785, 0.8368, 0.9262], ["C", "2a", 0.3551, 0.0049, 0.625], ["C", "2a", 0.3631, 0.1789, 0.0352], ["C", "2a", 0.3732, 0.1555, 0.8479], ["C", "2a", 0.3654, 0.7643, 0.9729], ["C", "2a", 0.4061, 0.4823, 0.2839], ["H", "2a", 0.0745, 0.6409, 0.4069], ["H", "2a", 0.0765, 0.8159, 0.009], ["H", "2a", 0.0771, 0.8374, 0.7607], ["H", "2a", 0.2402, 0.824, 0.4135], ["H", "2a", 0.24, 0.9151, -0.0252], ["H", "2a", 0.3125, 0.5429, 0.3198], ["H", "2a", 0.3435, 0.4753, 0.1161], ["H", "2a", 0.3782, 0.7448, 0.5772], ["H", "2a", 0.3789, 0.4093, 0.3466], ["H", "2a", 0.4024, 0.721, 0.2772], ["O", "2a", 0.0638, 0.0837, 0.0105], ["O", "2a", 0.1909, 0.3829, 0.7937], ["O", "2a", 0.2469, 0.1683, 0.295], ["O", "2a", 0.2919, 0.7516, 0.4268], ["O", "2a", 0.3668, 0.5088, 0.7216], ["N", "2a", 0.1957, 0.4617, 0.6978], ["N", "2a", 0.2015, 0.9528, 0.4787], ["N", "2a", 0.2161, 0.1411, 0.1188], ["N", "2a", 0.2592, 0.0858, 0.6904], ["N", "2a", 0.4539, 0.7107, 0.1538], ["N", "2a", 0.4734, 0.7456, 0.8553]], "relaxed_in": "r²SCAN+rVV10", "starting_structure": "a measured one from the Crystallography Open Database"}, "values": {"r²SCAN_gap_without_the_coupling_eV": 2.6, "r²SCAN_gap_with_the_coupling_eV": 2.6, "valence_top_at": "near k = (0.08, 0, 0.33)", "conduction_bottom_at": "zone-boundary point k = (0, 0, 0.5)", "valence_spin_splitting_meV": 0, "conduction_spin_splitting_meV": 0, "conduction_spin_splitting_coefficient_α_eV_Å": "under 0.05"}, "ground_state": {"method": "r²SCAN+rVV10", "program": "dft", "energy_above_hull_meV_per_atom": 392, "magnetic_order": "none"}, "notes_on_the_results": {"notes": ["Without the coupling, neither edge is a threefold level that lies clear of the other bands, so no split-off energy is given.", "Spins at the valence edge: the band's two branches lie within 1 meV of each other. The edge lies 0.150 Å⁻¹ from the zone-boundary point k = (0, 0, 0.5), where time reversal makes them meet, and 2.3 meV higher than the band there. That is more than the splitting, so the edge has been moved by something else, and no linear coefficient describes it.", "Spins at the conduction edge: the band's two branches lie within 1 meV of each other. Near the zone-boundary point k = (0, 0, 0.5) they have no splitting that is linear in k, or one with a coefficient under 0.05 eV Å.", "The remaining notes are on the crystal's structure and ground state.", "Its volume ends 6% smaller than in the measured structure from which it began. The calculation leaves out thermal and zero-point expansion."]}, "run_times": {"this_property": ["r²SCAN single point, 2 runs (58 atoms): 11 s (18 k-points) and 33 s (90 k-points) on 16 vCPUs (AMD EPYC).", "r²SCAN single point with band energies, 3 runs (58 atoms, 18 k-points): from 15 s (bands at 24 k-points) to 26 s (bands at 57 k-points) on 16 vCPUs (AMD EPYC), summing to 57 s.", "r²SCAN+SOC single point with band energies (58 atoms, 18 k-points, with a search for the band edges over many further k-points): 2.4 min on 16 vCPUs (AMD EPYC).", "Together these used 66 vCPU-minutes."]}}